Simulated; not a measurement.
{"property": "formation energy and charge levels of a defect in a 2D semiconductor or insulator", "host": "monolayer PtSe₂ (1T)", "formula": "PtSe2", "defect": "P on a site of Se beside a vacancy on a site of Se across the layer", "symbol": "P_Se–v_Se(across)", "series": ["Atoms on a site of Se, beside a vacancy on a site of Se across the layer, in monolayer PtSe₂, with what is put in changing", "Monolayers with P on the site of an anion beside a vacancy on the site of an anion across the layer, with the host changing"], "method": "Plane-wave PAW DFT in our DFT code, on a free-standing monolayer that repeats only in its plane, with no symmetry and no vibrations. r²SCAN+rVV10 made 68 rough relaxations in a cell of 36 sites at one k-point, from different sites, remade bonds, random moves and net spins, and from the lowest neutral shapes among 120 relaxations in a learned potential. The search had no starts from the learned potential PET-MAD. In 3,051 other cases its starts gave a neutral form over 0.1 eV (4% of a typical gap) below the other first starts' in 1.0%, and such a form of another defect in 2.4%. That test covered only neutral states. r²SCAN+rVV10 relaxed the lowest few at each charge in the main cell of 75 sites at Γ, and HSE06, which has no dispersion here, relaxed the lowest few of those, and each charge's shape at the next. r²SCAN+rVV10 also tried HSE06's lowest. rev-vdW-DF2 relaxed only r²SCAN+rVV10's lowest, or failing that HSE06's. Each of these three functionals has its own lattice, which is held. Forces were brought under 0.025 eV/Å. The charges from −2 to +2 were tried. The screened hybrid is a single point on HSE06's structure. It is r²SCAN with a share of exact exchange that follows the sheet's calculated screening, from 6% at short range to 100% at long range. Spin–orbit coupling is only in the values that name it, which are single points with any moment along the normal. Each listed charge's lowest state in the main cell was tested by our DFT code's search for lower electronic states. A charged cell is corrected to a lone defect by our own form of the dielectric-slab correction (after Komsa and others, Phys. Rev. X 4, 031044), with r²SCAN+rVV10's static polarisabilities and the far atoms' potentials.", "lab_check_and_known_error": "This kind missed its lab check for levels, sites and ionisation energies, and passed it for the type of doping. The levels were measured by tunnelling in Mo and W dichalcogenides on substrates, while these sheets are free, and are themselves uncertain by 0.1 to 0.35 eV. With spin–orbit shifts added, HSE06's one-electron levels missed 21 measured depths by 0.30 eV on average (14% of the gap, against a mark of 10%), mostly by being shallower, and ordered 87% of clearly different pairs rightly. Its charge transition levels missed 12 by 0.29 eV (15%), the screened hybrid's by 0.27 (14%), and both ordered only 55% rightly. HSE06 had the measured type of doping in 24 of 26 cases, and the site, shape or spin in 10 of 14, some of them measured on thicker crystals, and two hosts' ionisation energies missed by 3% on average. Before doubtful measurements were set aside those were 25 of 29, 10 of 15 and, for three hosts, 6%. No formation energy was checked against a measurement. In r²SCAN+rVV10, and mostly in Mo and W dichalcogenides, a cell about twice as large moved formation energies and levels by 0.02 eV on average (under 1% of the mean energy or gap), though a shallow carrier's can move by 0.2. In that functional VASP repeated 49 formation energies to 0.02 eV on average (0.7% of their mean size), and 99 levels to under 0.01 eV (0.3% of the gap). In 59 cases from across this kind, a search with three times the starts found an HSE06 state that was over 0.1 eV lower (4% of a typical gap) at 10 of 195 charges, by up to 0.85 eV, though at none in a Mo or W dichalcogenide.", "definitions": "A defect counts as named while its guests stay near their sites and no other atom leaves its own by most of a bond. Other defects of the same atoms, such as swaps, weren't searched in full. Charge transition levels are thermodynamic, between the lowest shapes and spins found at each charge, and include the weakly screened energy of charging a sheet in vacuum. Of the band gaps, only the screened hybrid's and G₀W₀'s have that energy too, so a level just beyond another method's edge (a negative depth) can be inside a free sheet's gap. The screened hybrid's depths can be a few tenths of an eV too large, as its gap is mostly wider than G₀W₀'s and lacks spin–orbit coupling. A substrate or a dielectric would narrow the gap, and make donors and acceptors shallower. A carrier spreads over the cell if its mean weight on the outer half of the atoms is over 60% of that on all. A charge that is only such a carrier isn't counted, and a method that doesn't hold a charge has no value for its levels. A defect that is positive at mid-gap acts as a donor, and one that is negative as an acceptor, while a neutral one may still be a deep trap. There two charges are given where a level lies within 0.1 eV, and a neutral defect's spread carrier counts as given up. The screening length is 2π times the in-plane polarisability. One-electron levels are Kohn–Sham eigenvalues above that method's valence band, aligned by the far atoms with no charge correction. They're among the ten bands on either side of the last filled one, less those that spread over the cell. Without spin or spin–orbit coupling each holds two electrons. HSE06's solid reservoirs have r²SCAN+rVV10's cells, which are scaled to its own minimum unless they hold layers, chains or molecules. In a limit that is rich in one of the host's elements, the monolayer sets the other's, and no further compound is considered. A method in which the monolayer is unstable against its elements has no such limits. Heights count from the bent sheet, and nearest atoms are in Å from the defect's middle, with z along the normal. Moments are Hirshfeld's. A small v is a vacancy.", "notes": ["HSE06 suits metals poorly, so its formation energies that rest on metallic Pt are less sure, though the levels don't rest on that. In HSE06, r²SCAN+rVV10 and rev-vdW-DF2 that metal has a cohesion of about 4.9, 6.1 and 5.9 eV an atom.", "In HSE06 the level to the charge +2 lies well inside the valence band, and isn't listed.", "In HSE06 the level to the charge -2 lies well inside the conduction band, and isn't listed."], "host_values": {"lattice_constants_Å": {"HSE06": [3.692], "r²SCAN+rVV10": [3.684], "rev-vdW-DF2": [3.719]}, "bonds_in_HSE06_Å": {"Pt–Se": [2.5]}, "band_gap_eV": {"HSE06": 1.98, "screened hybrid": 2.47, "r²SCAN+rVV10": 1.57, "rev-vdW-DF2": 1.3, "r²SCAN+rVV10 with spin–orbit coupling": 1.4, "G₀W₀ from r²SCAN, on HSE06's structure": 2.35}, "valence_band_from_the_vacuum_eV": {"HSE06": -6.13, "screened hybrid": -6.44, "r²SCAN+rVV10": -5.95, "rev-vdW-DF2": -5.86, "r²SCAN+rVV10 with spin–orbit coupling": -5.75}, "static_screening_length_in_r²SCAN+rVV10_Å": 45.9, "formation_energy_eV_per_formula_unit": {"HSE06": -1.55, "r²SCAN+rVV10": -1.06, "rev-vdW-DF2": -0.88}}, "formation_energy_when_neutral_eV": {"caution": "Some of these results are doubtful; see the notes after them.", "from black P and solid Se (P3_121)": {"HSE06": 2.91, "r²SCAN+rVV10": 2.81, "rev-vdW-DF2": 2.5}, "on the two limits": "They are lower bounds, since a guest's own compounds with the host's elements may form first, which can raise them by several eV.", "Pt-rich, with P from black P": {"HSE06": 1.36, "r²SCAN+rVV10": 1.75, "rev-vdW-DF2": 1.62}, "Se-rich, with P from black P": {"HSE06": 2.91, "r²SCAN+rVV10": 2.81, "rev-vdW-DF2": 2.5}, "notes_on_the_results": {"caution": ["The defect overlaps its images, so this value depends on the cell's size. In r²SCAN+rVV10 it moves by +0.19 eV from Γ to the zone's boundary."]}}, "energy_to_part_it_into_its_two_neutral_defects_eV": {"HSE06": 0.15, "r²SCAN+rVV10": 0.17, "rev-vdW-DF2": 0.16}, "charge_with_the_Fermi_level_at_mid_gap": {"HSE06": "0", "screened hybrid": "0", "r²SCAN+rVV10": "0", "rev-vdW-DF2": "0"}, "charges_stable_within_the_gap": {"HSE06": [1, 0, -1], "screened hybrid": [1, 0, -1]}, "charge_transition_levels": [{"transition": "(+1/0)", "from_the_vacuum_eV": {"HSE06": -5.61, "screened hybrid": -5.62, "r²SCAN+rVV10": -5.6, "rev-vdW-DF2": -5.54, "r²SCAN+rVV10 with spin–orbit coupling": -5.58}, "above_the_valence_band_eV": {"HSE06": 0.53, "screened hybrid": 0.82, "r²SCAN+rVV10": 0.35, "rev-vdW-DF2": 0.32, "r²SCAN+rVV10 with spin–orbit coupling": 0.17}, "below_the_conduction_band_eV": {"HSE06": 1.45, "screened hybrid": 1.65, "r²SCAN+rVV10": 1.22, "rev-vdW-DF2": 0.98, "r²SCAN+rVV10 with spin–orbit coupling": 1.23}}, {"transition": "(0/-1)", "from_the_vacuum_eV": {"HSE06": -4.78, "screened hybrid": -4.78, "r²SCAN+rVV10": -4.77, "rev-vdW-DF2": -4.82, "r²SCAN+rVV10 with spin–orbit coupling": -4.74}, "above_the_valence_band_eV": {"HSE06": 1.35, "screened hybrid": 1.66, "r²SCAN+rVV10": 1.18, "rev-vdW-DF2": 1.04, "r²SCAN+rVV10 with spin–orbit coupling": 1.01}, "below_the_conduction_band_eV": {"HSE06": 0.62, "screened hybrid": 0.81, "r²SCAN+rVV10": 0.39, "rev-vdW-DF2": 0.26, "r²SCAN+rVV10 with spin–orbit coupling": 0.39}}], "agreement_of_the_methods": "HSE06, r²SCAN+rVV10 and rev-vdW-DF2 agree on the sign of the formation energy from the elements, and span 0.41 eV, or 14% of the largest. HSE06, screened hybrid, r²SCAN+rVV10 and rev-vdW-DF2 agree on its charge at mid-gap. From the vacuum, the 4 functionals' (+1/0) levels span 0.08 eV, or 4% of HSE06's gap. From the vacuum, the 4 functionals' (0/-1) levels span 0.05 eV, or 3% of HSE06's gap.", "states": [{"charge": 1, "method": "HSE06", "net_spin_μB": 0, "structure": "One P lies 0.63 Å inwards from a site of Se, with 3 Pt at 2.22 (×2) and 2.28 Å. A site of Se is empty, and around it Pt–Pt is 3.63 (×2) and 3.69 Å, against 3.69 Å in the perfect sheet. The two sites are 3.37 Å apart.", "Bader_charges_e": ["P +0.41"], "one_electron_levels_in_the_gap_eV": {"HSE06": ["0.15: filled, 64% on Se, 30% on Pt, 6% on P", "1.38 (×2): empty, 49% on Se, 38% on Pt, 14% on P", "1.53: empty, 53% on Se, 42% on Pt, 5% on P"], "r²SCAN+rVV10 with spin–orbit coupling": ["0.79 (×4): empty", "1.01 (×2): empty"]}, "charge_correction_eV": 0.73, "nearest_atoms": ["P -0.91 0.53 0.68", "Pt -0.91 -1.61 0.06", "Pt 0.94 1.59 0.06", "Pt -2.78 1.61 -0.05", "Pt 2.72 -1.57 0.09", "Se -0.87 2.65 -1.33", "Se -2.73 -0.57 -1.33", "Se 0.91 -2.66 1.37", "Se 2.76 0.54 1.37", "Se 2.72 -3.66 -1.27", "Se 4.53 -0.52 -1.27", "Se -2.78 3.71 1.28", "Se -4.61 0.55 1.28", "Se -0.90 -3.74 -1.30", "Se 2.79 2.65 -1.30", "Se 0.93 3.75 1.32", "Se -2.78 -2.68 1.32"], "next_states_found": [{"higher_by_eV": {"HSE06": 0.39}, "net_spin_μB": 2, "structure": "One P lies 0.37 Å inwards from a site of Se, with 3 Pt at 2.29 (×2) and 2.33 Å. A site of Se is empty, and around it Pt–Pt is 3.61 and 3.64 (×2) Å, against 3.69 Å in the perfect sheet. The two sites are 3.36 Å apart."}]}, {"charge": 0, "method": "HSE06", "net_spin_μB": 1, "structure": "One P lies 0.34 Å inwards from a site of Se, with 3 Pt at 2.28 (×2) and 2.34 Å. A site of Se is empty, and around it Pt–Pt is 3.55 and 3.59 (×2) Å, against 3.69 Å in the perfect sheet. The two sites are 3.36 Å apart.", "largest_moments_μB": ["P 0.40", "Pt 0.10", "Pt 0.10", "Se 0.07", "Se 0.07", "Se 0.07", "Pt 0.06"], "Bader_charges_e": ["P +0.32"], "one_electron_levels_in_the_gap_eV": {"HSE06": ["0.11: up, filled, 55% on Se, 30% on Pt, 15% on P", "0.55: up, filled, 60% on Se, 28% on Pt, 12% on P", "1.63 (×2): up, empty, 54% on Se, 44% on Pt", "0.33: down, filled, 59% on Se, 37% on Pt, 5% on P", "1.48: down, empty, 41% on Se, 31% on Pt, 28% on P", "1.64: down, empty, 53% on Se, 43% on Pt, 5% on P", "1.75: down, empty, 53% on Se, 45% on Pt"], "r²SCAN+rVV10 with spin–orbit coupling": ["0.04: filled", "0.11: filled", "0.34: filled", "0.91: empty", "1.00: empty", "1.03: empty", "1.17: empty", "1.22: empty"]}, "nearest_atoms": ["P -0.92 0.53 0.98", "Pt -0.86 -1.55 0.07", "Pt 0.91 1.52 0.07", "Pt -2.76 1.59 0.00", "Pt 2.73 -1.57 0.09", "Se -0.88 2.60 -1.29", "Se -2.69 -0.54 -1.29", "Se 0.92 -2.65 1.36", "Se 2.75 0.53 1.36", "Se 2.73 -3.67 -1.27", "Se 4.54 -0.53 -1.27", "Se 2.80 2.63 -1.31", "Se -0.88 -3.74 -1.31", "Se -2.75 -2.66 1.30", "Se 0.93 3.71 1.30", "Se -2.77 3.72 1.30", "Se -4.61 0.54 1.30"], "next_states_found": [{"higher_by_eV": {"HSE06": 0.18}, "net_spin_μB": 1, "structure": "One P lies 0.72 Å inwards and 0.09 Å sideways from a site of Se, with 3 Pt at 2.20 (×2) and 2.29 Å. A site of Se is empty, and around it Pt–Pt is 3.67 (×2) and 3.77 Å, against 3.69 Å in the perfect sheet. The two sites are 3.36 Å apart."}]}, {"charge": -1, "method": "HSE06", "net_spin_μB": 0, "structure": "One P lies 0.11 Å inwards from a site of Se, with 3 Pt at 2.33 (×2) and 2.39 Å. A site of Se is empty, and around it Pt–Pt is 3.40 and 3.55 (×2) Å, against 3.69 Å in the perfect sheet. The two sites are 3.36 Å apart.", "Bader_charges_e": ["P +0.26"], "one_electron_levels_in_the_gap_eV": {"HSE06": ["0.13 (×2): filled, 72% on Se, 18% on Pt, 9% on P", "0.29: filled, 51% on Se, 34% on Pt, 15% on P", "0.69: filled, 56% on Se, 27% on Pt, 16% on P", "1.71: empty, 55% on Se, 44% on Pt", "1.97: empty, 53% on Se, 44% on Pt"], "r²SCAN+rVV10 with spin–orbit coupling": ["0.00 (×2): filled", "0.09 (×2): filled", "0.20 (×2): filled", "0.51 (×2): filled", "1.14 (×2): empty"]}, "charge_correction_eV": 0.76, "nearest_atoms": ["P -0.93 0.54 1.20", "Pt -0.82 -1.49 0.05", "Pt 0.88 1.45 0.05", "Pt -2.72 1.57 0.00", "Pt 2.73 -1.58 0.08", "Se -0.88 2.56 -1.30", "Se -2.66 -0.52 -1.30", "Se 0.92 -2.63 1.35", "Se 2.74 0.52 1.35", "Se 4.56 -0.53 -1.27", "Se 2.74 -3.68 -1.27", "Se -2.71 -2.63 1.27", "Se 0.92 3.66 1.27", "Se -2.75 3.71 1.28", "Se -4.58 0.53 1.28", "Se 2.82 2.62 -1.33", "Se -0.86 -3.75 -1.33"], "next_states_found": [{"higher_by_eV": {"HSE06": 0.2}, "net_spin_μB": 0, "structure": "One P lies 0.42 Å inwards from a site of Se, with 3 Pt at 2.25, 2.27 and 2.33 Å. A site of Se is empty, and around it Pt–Pt is 3.63 (×2) and 3.69 Å, against 3.69 Å in the perfect sheet. The two sites are 3.36 Å apart. Its moments are opposed (a broken-symmetry state), so this isn't a true gap between multiplets."}, {"higher_by_eV": {"HSE06": 0.21}, "net_spin_μB": 2, "structure": "One P lies 0.39 Å inwards from a site of Se, with 3 Pt at 2.26 (×2) and 2.33 Å. A site of Se is empty, and around it Pt–Pt is 3.62 and 3.66 (×2) Å, against 3.69 Å in the perfect sheet. The two sites are 3.36 Å apart."}]}], "run_times": ["r²SCAN+rVV10 single point in our DFT code (36 atoms): 16 s on 4 vCPUs (AMD EPYC).", "r²SCAN+rVV10 rough relaxations of the search, up to eight in turn, in our DFT code, 19 runs (35 atoms): 37 to 2,049 s each on 4 vCPUs (AMD EPYC 9755).", "relaxations with a learned potential, and not DFT (35 atoms): 5 s on one shared H100.", "r²SCAN+rVV10 single point in our DFT code, 7 runs (74 to 75 atoms): 33 to 169 s each on 16 vCPUs (AMD EPYC, AMD EPYC 9755, Intel Xeon 6975P-C).", "r²SCAN+rVV10 relaxation in our DFT code, 12 runs (74 atoms): 115 to 381 s each on 16 vCPUs (AMD EPYC 9755).", "HSE06 single point in our DFT code (75 atoms): 15 s on one H200.", "HSE06 relaxation in our DFT code, 13 runs (74 atoms): 11 to 43 s each on one H100.", "HSE06 search for a lower electronic state in our DFT code, 5 runs (74 atoms): 27 to 44 s each on one H100.", "r²SCAN+rVV10 search for a lower electronic state in our DFT code, 5 runs (74 atoms): 387 to 650 s each on 16 vCPUs (AMD EPYC 9755, Intel Xeon 6975P-C).", "screened hybrid single point in our DFT code (75 atoms): 23 s on one H200.", "screened hybrid single point with a search for a lower electronic state in our DFT code, 5 runs (74 atoms): 41 to 120 s each on one H100.", "rev-vdW-DF2 single point in our DFT code (75 atoms): 21 s on 16 vCPUs (AMD EPYC).", "rev-vdW-DF2 relaxation with a search for a lower electronic state in our DFT code, 5 runs (74 atoms): 56 to 248 s each on 16 vCPUs (AMD EPYC 9755, Intel Xeon 6975P-C).", "r²SCAN+rVV10 spin–orbit single point in our DFT code (75 atoms): 12 s on one H100.", "r²SCAN+rVV10 spin–orbit single point with a search for a lower electronic state in our DFT code, 5 runs (74 atoms): 19 to 37 s each on one H100."]}